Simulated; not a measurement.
{"formula": "Sc2MgRh2", "space_group": "P4/mbm", "property": "plasma frequency and Fermi velocity", "method": {"name": "r²SCAN", "program": "The DFT code and BoltzTraP2 26.3.1", "known_error": "In our tests on 28 metals, its plasma frequencies missed the measured ones by 13% in the median and were mostly too high, most of all in the magnets Fe and FeSn, at 1.7 and 2.6 times the measured."}, "notes": ["BoltzTraP2 interpolated the bands from 130 irreducible k-points. The sums over the Fermi surface are at 300 K, without spin–orbit coupling. The plasma frequency is Drude's, unscreened. All electrons are taken to have one mean free path λ, which isn't calculated. Correlations that make electrons heavier are left out."], "values": {"plasma_frequency_eV": 3.83, "rms_fermi_velocity_1e5_m_per_s": 5.5, "resistivity_times_mean_free_path_1e-16_ohm_m2": 19.9, "lowest_plasma_frequency_eV": 3.72, "highest_plasma_frequency_eV": 4.04, "resistivity_times_mean_free_path_along_best_axis_1e-16_ohm_m2": 18.3, "resistivity_times_mean_free_path_along_worst_axis_1e-16_ohm_m2": 20.8}, "structure": {"cell": {"a": 7.524, "c": 3.188}, "sites": [["Sc", "4g", 0.1521, 0.6521, 0], ["Mg", "2b", 0, 0, 0.5], ["Rh", "4h", 0.3541, 0.8541, 0.5]], "relaxed_in": "r²SCAN", "starting_structure": "a calculated one from the Alexandria database"}, "ground_state": {"method": "r²SCAN", "program": "dft", "energy_above_hull_meV_per_atom": 95, "magnetic_order": "none"}, "notes_on_the_results": {"notes": ["The plasma frequency is 3.72 eV in the ab plane and 4.04 along c, with a root mean square of 3.83. On their own k-mesh, these sums have 0.34 states per eV and atom at the Fermi level.", "The resistivity times λ is 20.8 × 10⁻¹⁶ Ω m² in the ab plane and 18.3 along c, with a harmonic mean of 19.9."]}, "run_times": {"this_property": ["r²SCAN single point with band energies (10 atoms, 252 k-points, bands at 54 k-points): 16 s on 4 vCPUs (AMD EPYC).", "r²SCAN single point with band energies, 2 runs (10 atoms, 252 k-points): 9 s (bands at 130 k-points) and 13 s (bands at 320 k-points) on 16 vCPUs.", "BoltzTraP2, band interpolation and Boltzmann transport, 2 runs (10 atoms, 8 bands): 9 s (130 irreducible k-points) and 11 s (54 irreducible k-points) on 4 vCPUs (AMD EPYC).", "Together these used 8.3 vCPU-minutes."]}}